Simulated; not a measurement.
{"formula": "NiVSe4", "space_group": "P2/m", "property": "band gap", "method": {"name": "HSE06, without phonons or spin–orbit coupling", "program": "dft", "known_error": "In our tests HSE06 left no gap in two magnets that are measured to have one of about 1 eV or more."}, "notes": ["The calculation keeps the crystal's symmetry, so it could miss a gap that needs orbitals or charges to order, or atoms to pair.", "The remaining notes are on the crystal's structure and ground state.", "Without a U, r²SCAN+rVV10 can turn an insulating sulfide or selenide with moments into a metal, as r²SCAN did GaV₄S₈ in our tests, though most such metals had no gap in HSE06 either.", "r²SCAN+rVV10 can give a metal moments that are too large, or that the real one lacks, and can choose the wrong order."], "caution": "The crystal's structure or ground state is in some doubt; see the notes after the results.", "values": {"band_gap_eV": 0.0}, "structure": {"cell": {"a": 6.02, "b": 3.413, "c": 6.209, "beta": 107.27}, "sites": [["Ni", "1a", 0, 0, 0], ["V", "1e", 0.5, 0.5, 0], ["Se", "2m", 0.2496, 0, 0.7547], ["Se", "2n", 0.2261, 0.5, 0.2333]], "relaxed_in": "r²SCAN+rVV10", "starting_structure": "a calculated one from the Alexandria database"}, "ground_state": {"method": "r²SCAN+rVV10", "program": "dft", "energy_above_hull_meV_per_atom": 70, "band_gap_eV": 0.0, "magnetic_order": "ferromagnetic", "kind_of_order_is_decided_in_this_method": false}, "notes_on_the_results": {"notes": ["Neither spin has a gap at the Fermi level in HSE06.", "The remaining notes are on the crystal's structure and ground state.", "The magnetic order is undecided, since the lowest states are too close to rank with confidence."]}, "run_times": {"this_property": ["HSE06 single point with band energies, 2 runs (6 atoms, 128 k-points, bands at 7 k-points, spin-polarised): 48 to 60 s each on 16 vCPUs (Intel Xeon).", "PBEsol+U single point, 6 runs (6 atoms, 30 k-points, spin-polarised): 5 to 7 s each on 4 vCPUs (Intel Xeon), summing to 36 s.", "PBEsol+U search for the lowest filling of the orbitals (6 atoms, 30 k-points, spin-polarised, light settings): 47 s on 4 vCPUs (Intel Xeon).", "Together these used 34 vCPU-minutes."]}}